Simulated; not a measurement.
{"formula": "LaMoO4", "space_group": "Cmcm", "property": "surface energy and band edges", "of": {"face": "(1 0 0)", "termination": "LaMoO4, with LaMoO4 at 1.98 Å beneath it as cut"}, "method": {"name": "r²SCAN+U (U = 2.7 eV on Mo) on a slab, with HSE06 for the band edges that are marked so", "program": "dft", "known_error": "Magnets with a gap are untested, and on ten faces of other crystals ionisation energies were on average 0.8 eV too low in r²SCAN and 0.4 eV off in HSE06, and up to 1.7 and 1.1 too low. No slab in those tests had a U."}, "notes": ["The slab was started in the crystal's magnetic order, and no other was tried at the face.", "The band edges are the crystal's own, and leave out the face's states in the gap.", "The moments are sizes, for each element's outermost atoms, however deep those lie. Each is within a sphere whose radius is about 0.4 of its atom's shortest bond, so a change in that bond at the face changes the value by that alone.", "The cut breaks 8.6 La–O (2.41 Å) and 4.3 Mo–O (2.05 Å) bonds per nm², for the two new faces together.", "The slab is bare and stoichiometric. A learned potential (PET-OMat) chose its cut and starting positions, from which r²SCAN+U relaxed it, with its middle held. A reconstruction may have been missed.", "The remaining notes are on the crystal's structure and ground state.", "The gap in r²SCAN+U may be too narrow, but a U on Mo or W can also open a gap in a crystal that is really a metal.", "r²SCAN+U can choose the wrong magnetic order, or give one to a crystal that really has none.", "A U can give moments to a compound with one d electron that really has none, as it does the metal SrVO₃, and VO₂, whose ions really pair."], "caution": "Some of these results are doubtful; see the notes after them.", "values": {"surface_energy_J_per_m2": 0.74, "ionisation_energy_eV": 4.87, "electron_affinity_eV": 3.36, "ionisation_energy_hse06_eV": 4.95, "electron_affinity_hse06_eV": 3.05, "gap_at_face_eV": 1.08, "filled_surface_states_above_valence_top_eV": 0.43, "tensile_surface_stress_averaged_over_directions_N_per_m": 1.2, "outer_atoms_move_out_from_slab_middle_A": {"O": {"least": -0.23, "greatest": 0.25}, "Mo": -0.28, "La": -0.15}, "moment_within_spheres_of_topmost_atoms_μB": {"Mo": 0.39}, "their_moment_within_spheres_in_the_crystal_μB": {"Mo": 0.45}}, "structure": {"cell": {"a": 3.953, "b": 10.797, "c": 8.573}, "sites": [["La", "4a", 0, 0, 0], ["Mo", "4c", 0, 0.2988, 0.25], ["O", "4c", 0, 0.134, 0.25], ["O", "4c", 0, 0.8479, 0.25], ["O", "8f", 0, 0.3808, 0.0564]], "relaxed_in": "r²SCAN+U (U = 2.7 eV on Mo)", "starting_structure": "a calculated one from the Alexandria database", "slab": {"atoms": 216, "thickness_A": 17.8, "surface_cell": {"a": 8.57, "b": 21.59, "gamma": 90.0}}}, "ground_state": {"method": "r²SCAN+U", "program": "dft", "energy_above_hull_meV_per_atom": 54, "magnetic_order": "antiferromagnetic"}, "notes_on_the_results": {"notes": ["In HSE06 the crystal and the slab may have their open shells in different states, so its band edges are less sure.", "In the slab's middle, the orbitals that have a U started from the crystal's own filling. Near its faces they went on from a thinner slab's, which had started from that too. The free atoms were slightly shaken. Some or all of the outer Mo ions ended in another filling than the crystal's. The outer ions' other fillings weren't searched, and one may lie lower.", "Another cut of this face gives 0.69 J/m².", "The remaining notes are on the crystal's structure and ground state.", "The crystal's relaxation began in space group P2_1/c with 24 atoms in the primitive cell, and ended within 0.03 Å of the higher symmetry of space group Cmcm.", "Another structure of this formula, one from Alexandria in space group C2/c, lies 44 meV per atom below the crystal."]}, "run_times": {"this_property": ["The learned potential PET-OMat, first guess at the structure, which DFT may not use (24 atoms): 11 s on 4 vCPUs (AMD EPYC).", "The learned potential PET-OMat, screening and relaxations of candidate slabs, 6 runs: from 8 s (at most 96 atoms) to 8.7 min (at most 96 atoms, 9 faces) on 16 vCPUs, summing to 20 min.", "r²SCAN+U relaxation in a fixed cell, 10 runs (spin-polarised): from 57 s (24 atoms, 39 k-points, 6 steps) to 21 min (144 atoms, 2 k-points, cell with vacuum, 15 steps) on 16 vCPUs (AMD EPYC), summing to 71 min.", "r²SCAN+U single point, 13 runs (spin-polarised): from 16 s (24 atoms, 45 k-points) to 7.7 min (216 atoms, 3 k-points, cell with vacuum) on 16 vCPUs (AMD EPYC), summing to 28 min.", "r²SCAN+U single point with band energies, 4 runs (spin-polarised): from 15 s (24 atoms, 24 k-points, bands at 1 k-point) to 26 min (216 atoms, 3 k-points, bands at 11 k-points, cell with vacuum) on 16 vCPUs (AMD EPYC), summing to 52 min.", "HSE06 single point with band energies, 2 runs (24 atoms, 24 k-points, bands at 4 k-points, spin-polarised): 58 to 79 s each on 16 vCPUs (AMD EPYC).", "PBEsol+U single point, 2 runs (24 atoms, 6 k-points, spin-polarised): 12 to 13 s each on 4 vCPUs (AMD EPYC).", "PBEsol+U search for the lowest filling of the orbitals (24 atoms, 6 k-points, spin-polarised, light settings): 80 s on 4 vCPUs (AMD EPYC).", "HSE06 single point (48 atoms, 6 k-points, spin-polarised, cell with vacuum): 62 min on 16 vCPUs (AMD EPYC).", "HSE06 single point (144 atoms, 2 k-points, spin-polarised, cell with vacuum): 3.3 h on 32 vCPUs (Intel Xeon).", "HSE06 single point, out of memory (144 atoms, 2 k-points, spin-polarised, cell with vacuum): 29 s on 16 vCPUs (AMD EPYC).", "Together these used 169 vCPU-hours.", "These runs were for 4 cuts of its faces together."]}}